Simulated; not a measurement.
{"formula": "LiNbO3", "space_group": "C2/c", "property": "band gap", "method": {"name": "HSE06, without phonons or spin–orbit coupling, but for the values that name the coupling", "program": "dft"}, "notes": ["HSE06's band edges were sought on its k-mesh, at points where the ground state's bands lie at or near their edges, and where its own levels pointed to a narrower gap. So a place that symmetry doesn't fix is usually taken from those bands, and is only rough.", "Coordinates of k are in the reciprocal axes of the conventional cell."], "values": {"band_gap_eV": 5.17, "gap_type": "indirect", "valence_top_at": "near k = (0, 0.33, 0)", "conduction_bottom_at": "zone-boundary point k = (0.5, 0.5, 0)", "least_direct_gap_eV": 5.23, "least_direct_gap_at": "near k = (0.5, 0, −0.12)", "band_gap_with_spin_orbit_eV": 5.17}, "measured": ["Measured on LiNbO3 (R3c): optical gap 3.7 eV (single crystal).", "Measured on LiNbO3 (R3c): optical gap 3.72 eV (single crystal, nominally pure, congruent composition (Li-deficient), optical transmission edge).", "Measured on LiNbO3 (R3c): optical gap 3.9 eV (single crystal, 298 K, approximate, absorption edge near 320 nm, undoped, unreduced).", "Measured on LiNbO3 (R3c): smallest direct gap 4.3 eV (single crystal, 298 K, direct transition).", "Measured on LiNbO3 (R3c): smallest direct gap 3.9 eV (single crystal, 298 K, direct transition)."], "structure": {"cell": {"a": 5.592, "b": 8.769, "c": 9.816, "beta": 93.44}, "sites": [["Li", "4e", 0, 0.1309, 0.25], ["Li", "4e", 0, 0.7483, 0.25], ["Nb", "8f", 0.2508, 0.4268, 0.0136], ["O", "8f", 0.0616, 0.0455, 0.6172], ["O", "8f", 0.079, 0.4212, 0.6007], ["O", "8f", 0.194, 0.2493, 0.1245]], "relaxed_in": "r²SCAN", "starting_structure": "a calculated one from the Materials Project"}, "ground_state": {"method": "r²SCAN", "program": "dft", "energy_above_hull_meV_per_atom": 54, "band_gap_eV": 4.08, "magnetic_order": "none"}, "notes_on_the_results": {"notes": ["Spin–orbit coupling doesn't change the gap in r²SCAN on this structure, and so is taken not to change HSE06's.", "The remaining notes are on the crystal's structure and ground state.", "The crystal lies 54 meV per atom above another structure of this formula, a measured one (COD 2101175) in space group R3c."], "on_the_method": {"known_error": "In our tests on 35 oxides of early transition metals to which it gave over 4 eV, HSE06's gap was always wider than the measured one, mostly an edge of absorption, by 1.0 eV on average."}}, "run_times": {"this_property": ["HSE06 single point with band energies (20 atoms, 30 k-points, bands at 8 k-points): 18 s on 16 vCPUs (AMD EPYC).", "r²SCAN+SOC single point with band energies (20 atoms, 42 k-points, with a search for the band edges over many further k-points): 29 s on 16 vCPUs (AMD EPYC).", "Together these used 13 vCPU-minutes.", "Of these, the runs added for a study of the band edges with spin–orbit coupling (methods run: r²SCAN+SOC) used 7.7 vCPU-minutes.", "A calculation may also rest on runs that weren't added for it."]}}